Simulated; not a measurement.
{"formula": "NaTlP2O6", "space_group": "C2/c", "property": "spin–orbit splittings at the band edges", "method": {"name": "r²SCAN with spin–orbit coupling", "program": "dft", "known_error": "In our tests on 11 semiconductors with no atom heavier than tellurium, r²SCAN's split-off energies were typically 5% under the measured ones (in Carrier and Wei, arXiv:cond-mat/0403409), while its gaps are usually too narrow, and its spin splittings have had only one test against measurement (Sakano et al., arXiv:1205.3005)."}, "notes": ["The bands, and so the gap, were made self-consistent with spin–orbit coupling, with no atom moved.", "The crystal has an inversion, which with time reversal keeps every level twofold, so no band's spins are split.", "Coordinates of k are in the reciprocal axes of the conventional cell.", "The remaining notes are on the crystal's structure and ground state.", "The gap in r²SCAN is typically 20 to 30% too narrow, by our tests.", "With spin–orbit coupling a gap in r²SCAN is usually too narrow, so it needn't be nearer the real one than the gap without."], "values": {"r²SCAN_gap_without_the_coupling_eV": 4.64, "r²SCAN_gap_with_the_coupling_eV": 4.45, "valence_top_at": "near k = (0.42, 0.04, −0.45)", "conduction_bottom_at": "near k = (0.67, 0, −0.01)", "valence_spin_splitting_meV": 0, "valence_spin_splitting_coefficient_α_eV_Å": 0, "conduction_spin_splitting_meV": 0, "conduction_spin_splitting_coefficient_α_eV_Å": 0}, "structure": {"cell": {"a": 10.845, "b": 11.933, "c": 4.613, "beta": 92.45}, "sites": [["Na", "4e", 0, 0.1715, 0.25], ["Tl", "4e", 0, 0.6163, 0.25], ["P", "8f", 0.213, 0.0767, 0.7451], ["O", "8f", 0.1282, 0.1687, 0.6558], ["O", "8f", 0.1508, 0.4087, 0.2578], ["O", "8f", 0.1723, 0.0366, 0.0633]], "relaxed_in": "r²SCAN", "starting_structure": "a calculated one from the Alexandria database"}, "ground_state": {"method": "r²SCAN", "program": "dft", "energy_above_hull_meV_per_atom": 56, "magnetic_order": "none"}, "notes_on_the_results": {"notes": ["Without the coupling, neither edge is a threefold level that lies clear of the other bands, so no split-off energy is given."]}, "run_times": {"this_property": ["r²SCAN+SOC single point with band energies (20 atoms, 40 k-points, with a search for the band edges over many further k-points): 29 s on 16 vCPUs (Intel Xeon)."]}}